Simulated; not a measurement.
{"material": "amorphous Ti₀.₆Be₀.₄O₁.₃₇N₀.₁₅ on GaN", "family": "amorphous insulators on GaN and silicon carbide", "design": {"channel": "GaN", "host": "Ti", "guest": "Be", "share": 0.4, "nitrogen": 0.1}, "what": "one periodic stack of amorphous Ti₀.₆Be₀.₄O₁.₃₇N₀.₁₅ and GaN(0001), with two interfaces", "formula": "Be20Ga120Ti30H18N128O77", "method": "Quenched from the melt with the learned potential PET-MAD, and partly relaxed in r²SCAN with the channel's inner planes held. The barriers use this stack's line-up, HSE06 edges for the channel, and dielectric-dependent PBE0 edges for the vibrating glass. The channel is two mirrored halves, whose backs are capped with hydrogen and face each other across a gap.", "check_against_measurements": {"summary": "Barriers for holes were compared with 18 photoemission values from three groups, mostly of simple oxides on GaN. A change of insulator within one group's values was 0.63 eV off, against 1.03 eV for predicting no change, but among the metal oxides alone it was hardly better than predicting no change. Barriers for electrons failed the same check (1.6 eV off, no better than no change), and oxynitrides, the interface's own dipole and the other properties are unchecked.", "properties": {"barrier for holes": {"bar": "missed, with an error in a change of 0.63 eV, where 0.5 was allowed and predicting no change gives 1.03", "least_change_taken_as_resolved": "0.65 eV"}}, "failed": {"barrier for electrons": "an error in a change of 1.63 eV, against a bar of 0.50 and 1.60 for predicting no change"}}, "known_limit": "Against 12 measured cases on GaN and SiC, ten of this method's conduction edges were within about 0.8 eV, as often high as low. MgO's was about 3 eV too low, and that of an oxide of Al and Ti 1.5 eV too high. So a change in the barrier for electrons between insulators was no better than predicting none.", "caveats": ["By our own rule, a cell is partly crystallised if its cations' strongest Bragg peak is over half a perfect crystal's. Glassy ones have 0.15 to 0.4 of it, and some lie between.", "The hybrid's gaps of these glasses can miss those of real films by about 2 eV either way. Silica's is 9.9 eV against a measured 8.9 (Afanas'ev and Stesmans, 2000), and MgO's barriers on GaN are 2.3 eV for holes and 0.1 for electrons, against a measured 1.2 and 2.8 (Supardan and colleagues, 2019)."], "against_photoemission": "This very pair wasn't compared. In the check's TiO₂ on GaN, the insulator's conduction edge over the channel's valence edge is 0.53 eV above one group's measured value, and the barrier for holes is 0.34 eV above one group's measured value. Nitrogen moves the valence edge, and this design may miss by another amount.", "quench_ps": 14.1, "partly_crystallised": false, "strongest_bragg_peak_of_the_cations": 0.214, "barriers_ev": {"electrons": 0.991, "holes": 0.2}, "r2scan_gap_at_one_k_point_ev": 1.653, "largest_force_left_ev_angstrom": 0.089, "structure_from_learned_potential": {"lattice_angstrom": [[9.567, 5.524, 0.0], [-9.567, 5.524, 0.0], [0.0, 0.0, 45.524]], "sites_fractional": [["Ga", 0.9956, 0.4964, 0.615], ["Ga", 0.1649, 0.8343, 0.6174], ["Ga", 0.9939, 0.9969, 0.6155], ["Ga", 0.1584, 0.3253, 0.6176], ["Ga", 0.328, 0.6644, 0.6149], ["Ga", 0.3291, 0.1604, 0.6164], ["Ga", 0.487, 0.4955, 0.6168], ["Ga", 0.6611, 0.8274, 0.616], ["Ga", 0.4978, 0.9953, 0.6151], ["Ga", 0.6635, 0.3289, 0.6142], ["Ga", 0.8235, 0.6595, 0.6189], ["Ga", 0.8268, 0.1611, 0.6135], ["N", 0.161, 0.6661, 0.6026], ["N", 0.3306, 0.9966, 0.6014], ["N", 0.1642, 0.1627, 0.6025], ["N", 0.3211, 0.494, 0.6017], ["N", 0.4969, 0.8284, 0.6012], ["N", 0.4947, 0.3315, 0.6033], ["N", 0.6586, 0.6592, 0.6029], ["N", 0.826, 0.9933, 0.6012], ["N", 0.6624, 0.1626, 0.6003], ["N", 0.8288, 0.4991, 0.6023], ["N", 0.9934, 0.8274, 0.6042], ["N", 0.9963, 0.3288, 0.6018], ["Ga", 0.1662, 0.6672, 0.5594], ["Ga", 0.333, 0.9995, 0.5591], ["Ga", 0.1668, 0.1667, 0.5595], ["Ga", 0.3316, 0.499, 0.5592], ["Ga", 0.5001, 0.8329, 0.5588], ["Ga", 0.4989, 0.3333, 0.5596], ["Ga", 0.6659, 0.6656, 0.5598], ["Ga", 0.8322, 0.9987, 0.5587], ["Ga", 0.666, 0.1659, 0.5582], ["Ga", 0.8328, 0.5006, 0.5593], ["Ga", 0.9991, 0.832, 0.5602], ["Ga", 0.0005, 0.333, 0.5591], ["N", 0.0, 0.5, 0.5452], ["N", 0.1667, 0.8333, 0.5452], ["N", 0.0, 0.0, 0.5452], ["N", 0.1667, 0.3333, 0.5452], ["N", 0.3333, 0.6667, 0.5452], ["N", 0.3333, 0.1667, 0.5452], ["N", 0.5, 0.5, 0.5452], ["N", 0.6667, 0.8333, 0.5452], ["N", 0.5, 0.0, 0.5452], ["N", 0.6667, 0.3333, 0.5452], ["N", 0.8333, 0.6667, 0.5452], ["N", 0.8333, 0.1667, 0.5452], ["Ga", 0.0, 0.5, 0.5022], ["Ga", 0.1667, 0.8333, 0.5022], ["Ga", 0.0, 0.0, 0.5022], ["Ga", 0.1667, 0.3333, 0.5022], ["Ga", 0.3333, 0.6667, 0.5022], ["Ga", 0.3333, 0.1667, 0.5022], ["Ga", 0.5, 0.5, 0.5022], ["Ga", 0.6667, 0.8333, 0.5022], ["Ga", 0.5, 0.0, 0.5022], ["Ga", 0.6667, 0.3333, 0.5022], ["Ga", 0.8333, 0.6667, 0.5022], ["Ga", 0.8333, 0.1667, 0.5022], ["N", 0.1667, 0.6667, 0.4882], ["N", 0.3333, 1.0, 0.4882], ["N", 0.1667, 0.1667, 0.4882], ["N", 0.3333, 0.5, 0.4882], ["N", 0.5, 0.8333, 0.4882], ["N", 0.5, 0.3333, 0.4882], ["N", 0.6667, 0.6667, 0.4882], ["N", 0.8333, 1.0, 0.4882], ["N", 0.6667, 0.1667, 0.4882], ["N", 0.8333, 0.5, 0.4882], ["N", 0.0, 0.8333, 0.4882], ["N", 1.0, 0.3333, 0.4882], ["Ga", 0.1667, 0.6667, 0.4452], ["Ga", 0.3333, 1.0, 0.4452], ["Ga", 0.1667, 0.1667, 0.4452], ["Ga", 0.3333, 0.5, 0.4452], ["Ga", 0.5, 0.8333, 0.4452], ["Ga", 0.5, 0.3333, 0.4452], ["Ga", 0.6667, 0.6667, 0.4452], ["Ga", 0.8333, 1.0, 0.4452], ["Ga", 0.6667, 0.1667, 0.4452], ["Ga", 0.8333, 0.5, 0.4452], ["Ga", 0.0, 0.8333, 0.4452], ["Ga", 1.0, 0.3333, 0.4452], ["N", 0.0, 0.5, 0.4311], ["N", 0.1667, 0.8333, 0.4311], ["N", 0.0, 0.0, 0.4311], ["N", 0.1667, 0.3333, 0.4311], ["N", 0.3333, 0.6667, 0.4311], ["N", 0.3333, 0.1667, 0.4311], ["N", 0.5, 0.5, 0.4311], ["N", 0.6667, 0.8333, 0.4311], ["N", 0.5, 0.0, 0.4311], ["N", 0.6667, 0.3333, 0.4311], ["N", 0.8333, 0.6667, 0.4311], ["N", 0.8333, 0.1667, 0.4311], ["Ga", 0.0, 0.5, 0.3881], ["Ga", 0.1667, 0.8333, 0.3881], ["Ga", 0.0, 0.0, 0.3881], ["Ga", 0.1667, 0.3333, 0.3881], ["Ga", 0.3333, 0.6667, 0.3881], ["Ga", 0.3333, 0.1667, 0.3881], ["Ga", 0.5, 0.5, 0.3881], ["Ga", 0.6667, 0.8333, 0.3881], ["Ga", 0.5, 0.0, 0.3881], ["Ga", 0.6667, 0.3333, 0.3881], ["Ga", 0.8333, 0.6667, 0.3881], ["Ga", 0.8333, 0.1667, 0.3881], ["N", 0.1667, 0.6667, 0.3741], ["N", 0.3333, 1.0, 0.3741], ["N", 0.1667, 0.1667, 0.3741], ["N", 0.3333, 0.5, 0.3741], ["N", 0.5, 0.8333, 0.3741], ["N", 0.5, 0.3333, 0.3741], ["N", 0.6667, 0.6667, 0.3741], ["N", 0.8333, 1.0, 0.3741], ["N", 0.6667, 0.1667, 0.3741], ["N", 0.8333, 0.5, 0.3741], ["N", 0.0, 0.8333, 0.3741], ["N", 1.0, 0.3333, 0.3741], ["H", 0.3333, 1.0, 0.3517], ["H", 0.1667, 0.1667, 0.3517], ["H", 0.3333, 0.5, 0.3517], ["H", 0.5, 0.8333, 0.3517], ["H", 0.6667, 0.6667, 0.3517], ["H", 0.6667, 0.1667, 0.3517], ["H", 0.8333, 0.5, 0.3517], ["H", 0.0, 0.8333, 0.3517], ["H", 1.0, 0.3333, 0.3517], ["Ga", 0.006, 0.5021, 0.0071], ["Ga", 0.1701, 0.8339, 0.0007], ["Ga", 0.0075, 0.0018, 0.0006], ["Ga", 0.1698, 0.3303, 0.0], ["Ga", 0.3461, 0.6672, 0.9959], ["Ga", 0.3348, 0.167, 0.0017], ["Ga", 0.5061, 0.5013, 0.9987], ["Ga", 0.6764, 0.8383, 0.9979], ["Ga", 0.5023, 0.005, 0.9994], ["Ga", 0.6643, 0.3334, 0.0032], ["Ga", 0.8379, 0.6676, 0.0002], ["Ga", 0.8355, 0.1713, 0.001], ["N", 0.1774, 0.6659, 0.0134], ["N", 0.3363, 0.0011, 0.0147], ["N", 0.1686, 0.1667, 0.0154], ["N", 0.3369, 0.499, 0.0125], ["N", 0.5068, 0.8373, 0.0117], ["N", 0.4999, 0.3352, 0.0157], ["N", 0.6698, 0.669, 0.0135], ["N", 0.84, 0.0061, 0.0134], ["N", 0.6681, 0.1683, 0.0154], ["N", 0.8368, 0.5, 0.0145], ["N", 0.0022, 0.8325, 0.015], ["N", 0.0049, 0.3347, 0.0147], ["Ga", 0.1706, 0.6685, 0.0573], ["Ga", 0.3343, 0.0006, 0.0572], ["Ga", 0.1667, 0.1664, 0.0576], ["Ga", 0.3342, 0.5003, 0.056], ["Ga", 0.5011, 0.8338, 0.0557], ["Ga", 0.4991, 0.3339, 0.0578], ["Ga", 0.6665, 0.667, 0.0565], ["Ga", 0.834, 0.0001, 0.0567], ["Ga", 0.6663, 0.1661, 0.0576], ["Ga", 0.8327, 0.5004, 0.0581], ["Ga", 0.0003, 0.8334, 0.0573], ["Ga", 0.0007, 0.3319, 0.058], ["N", 0.0, 0.5, 0.0711], ["N", 0.1667, 0.8333, 0.0711], ["N", 0.0, 0.0, 0.0711], ["N", 0.1667, 0.3333, 0.0711], ["N", 0.3333, 0.6667, 0.0711], ["N", 0.3333, 0.1667, 0.0711], ["N", 0.5, 0.5, 0.0711], ["N", 0.6667, 0.8333, 0.0711], ["N", 0.5, 0.0, 0.0711], ["N", 0.6667, 0.3333, 0.0711], ["N", 0.8333, 0.6667, 0.0711], ["N", 0.8333, 0.1667, 0.0711], ["Ga", 0.0, 0.5, 0.1141], ["Ga", 0.1667, 0.8333, 0.1141], ["Ga", 0.0, 0.0, 0.1141], ["Ga", 0.1667, 0.3333, 0.1141], ["Ga", 0.3333, 0.6667, 0.1141], ["Ga", 0.3333, 0.1667, 0.1141], ["Ga", 0.5, 0.5, 0.1141], ["Ga", 0.6667, 0.8333, 0.1141], ["Ga", 0.5, 0.0, 0.1141], ["Ga", 0.6667, 0.3333, 0.1141], ["Ga", 0.8333, 0.6667, 0.1141], ["Ga", 0.8333, 0.1667, 0.1141], ["N", 0.1667, 0.6667, 0.1282], ["N", 0.3333, 1.0, 0.1282], ["N", 0.1667, 0.1667, 0.1282], ["N", 0.3333, 0.5, 0.1282], ["N", 0.5, 0.8333, 0.1282], ["N", 0.5, 0.3333, 0.1282], ["N", 0.6667, 0.6667, 0.1282], ["N", 0.8333, 1.0, 0.1282], ["N", 0.6667, 0.1667, 0.1282], ["N", 0.8333, 0.5, 0.1282], ["N", 0.0, 0.8333, 0.1282], ["N", 1.0, 0.3333, 0.1282], ["Ga", 0.1667, 0.6667, 0.1712], ["Ga", 0.3333, 1.0, 0.1712], ["Ga", 0.1667, 0.1667, 0.1712], ["Ga", 0.3333, 0.5, 0.1712], ["Ga", 0.5, 0.8333, 0.1712], ["Ga", 0.5, 0.3333, 0.1712], ["Ga", 0.6667, 0.6667, 0.1712], ["Ga", 0.8333, 1.0, 0.1712], ["Ga", 0.6667, 0.1667, 0.1712], ["Ga", 0.8333, 0.5, 0.1712], ["Ga", 0.0, 0.8333, 0.1712], ["Ga", 1.0, 0.3333, 0.1712], ["N", 0.0, 0.5, 0.1852], ["N", 0.1667, 0.8333, 0.1852], ["N", 0.0, 0.0, 0.1852], ["N", 0.1667, 0.3333, 0.1852], ["N", 0.3333, 0.6667, 0.1852], ["N", 0.3333, 0.1667, 0.1852], ["N", 0.5, 0.5, 0.1852], ["N", 0.6667, 0.8333, 0.1852], ["N", 0.5, 0.0, 0.1852], ["N", 0.6667, 0.3333, 0.1852], ["N", 0.8333, 0.6667, 0.1852], ["N", 0.8333, 0.1667, 0.1852], ["Ga", 0.0, 0.5, 0.2282], ["Ga", 0.1667, 0.8333, 0.2282], ["Ga", 0.0, 0.0, 0.2282], ["Ga", 0.1667, 0.3333, 0.2282], ["Ga", 0.3333, 0.6667, 0.2282], ["Ga", 0.3333, 0.1667, 0.2282], ["Ga", 0.5, 0.5, 0.2282], ["Ga", 0.6667, 0.8333, 0.2282], ["Ga", 0.5, 0.0, 0.2282], ["Ga", 0.6667, 0.3333, 0.2282], ["Ga", 0.8333, 0.6667, 0.2282], ["Ga", 0.8333, 0.1667, 0.2282], ["N", 0.1667, 0.6667, 0.2423], ["N", 0.3333, 1.0, 0.2423], ["N", 0.1667, 0.1667, 0.2423], ["N", 0.3333, 0.5, 0.2423], ["N", 0.5, 0.8333, 0.2423], ["N", 0.5, 0.3333, 0.2423], ["N", 0.6667, 0.6667, 0.2423], ["N", 0.8333, 1.0, 0.2423], ["N", 0.6667, 0.1667, 0.2423], ["N", 0.8333, 0.5, 0.2423], ["N", 0.0, 0.8333, 0.2423], ["N", 1.0, 0.3333, 0.2423], ["H", 0.3333, 1.0, 0.2647], ["H", 0.1667, 0.1667, 0.2647], ["H", 0.3333, 0.5, 0.2647], ["H", 0.5, 0.8333, 0.2647], ["H", 0.6667, 0.6667, 0.2647], ["H", 0.6667, 0.1667, 0.2647], ["H", 0.8333, 0.5, 0.2647], ["H", 0.0, 0.8333, 0.2647], ["H", 1.0, 0.3333, 0.2647], ["Be", 0.0072, 0.7721, 0.8958], ["Ti", 0.9556, 0.136, 0.678], ["O", 0.6047, 0.8291, 0.7752], ["O", 0.3129, 0.1357, 0.7537], ["Ti", 0.7946, 0.9191, 0.7795], ["Ti", 0.4633, 0.6125, 0.925], ["Ti", 0.8243, 0.6414, 0.81], ["Be", 0.4948, 0.9728, 0.9301], ["O", 0.8064, 0.9617, 0.8184], ["Be", 0.2076, 0.1589, 0.8319], ["Be", 0.8295, 0.6041, 0.6902], ["O", 0.965, 0.1402, 0.9038], ["Ti", 0.7868, 0.0841, 0.8898], ["Be", 0.8854, 0.935, 0.847], ["Ti", 0.4726, 0.8433, 0.7975], ["O", 0.827, 0.7679, 0.8455], ["O", 0.6412, 0.0707, 0.9139], ["O", 0.8228, 0.1568, 0.6548], ["O", 0.653, 0.8088, 0.6574], ["O", 0.1727, 0.8181, 0.9626], ["O", 0.1654, 0.3178, 0.7498], ["Ti", 0.4545, 0.6486, 0.6818], ["Ti", 0.1308, 0.6165, 0.8254], ["Ti", 0.5038, 0.1555, 0.6746], ["Be", 0.228, 0.0039, 0.679], ["O", 0.3388, 0.1403, 0.6572], ["O", 0.8276, 0.776, 0.7832], ["O", 0.3156, 0.4955, 0.7019], ["Be", 0.2124, 0.7853, 0.9351], ["O", 0.5245, 0.5003, 0.8698], ["Ti", 0.3704, 0.327, 0.8923], ["O", 0.193, 0.1573, 0.9111], ["Ti", 0.6419, 0.9728, 0.6814], ["N", 0.5387, 0.0273, 0.8054], ["O", 0.8286, 0.2243, 0.9624], ["N", 0.5085, 0.9903, 0.6563], ["O", 0.5058, 0.3289, 0.9155], ["O", 0.5836, 0.5582, 0.809], ["Be", 0.0453, 0.0503, 0.8933], ["O", 0.1327, 0.2883, 0.9608], ["Ti", 0.4483, 0.1091, 0.7382], ["O", 0.2179, 0.5667, 0.7514], ["O", 0.5208, 0.788, 0.8345], ["O", 0.9845, 0.0062, 0.7546], ["O", 0.103, 0.8064, 0.7511], ["Be", 0.6979, 0.1383, 0.7926], ["Be", 0.6573, 0.3725, 0.7231], ["O", 0.1062, 0.4594, 0.8069], ["O", 0.3589, 0.0039, 0.7002], ["Ti", 0.0111, 0.8773, 0.7289], ["O", 0.3522, 0.8695, 0.9182], ["Be", 0.4697, 0.3167, 0.9497], ["N", 0.8369, 0.6591, 0.9585], ["Ti", 0.9653, 0.5086, 0.8989], ["O", 0.1447, 0.3023, 0.6591], ["Be", 0.6755, 0.8876, 0.8397], ["O", 0.7527, 0.4962, 0.7835], ["O", 0.4679, 0.3008, 0.7983], ["Ti", 0.2672, 0.8165, 0.8798], ["O", 0.1195, 0.9987, 0.7018], ["O", 0.3341, 0.6868, 0.6556], ["O", 0.6554, 0.1296, 0.7017], ["O", 0.7556, 0.9303, 0.8695], ["O", 0.7355, 0.861, 0.9586], ["Ti", 0.3229, 0.8283, 0.6796], ["O", 0.408, 0.9702, 0.8618], ["O", 0.637, 0.4869, 0.7372], ["O", 0.788, 0.647, 0.6593], ["N", 0.6469, 0.2441, 0.751], ["Be", 0.1843, 0.1123, 0.9454], ["O", 0.0483, 0.0324, 0.8563], ["N", 0.3109, 0.436, 0.9111], ["O", 0.8767, 0.7365, 0.7091], ["Be", 0.7768, 0.3692, 0.7767], ["Ti", 0.2367, 0.7606, 0.7506], ["O", 0.8151, 0.0102, 0.7011], ["Ti", 0.5266, 0.3999, 0.8355], ["O", 0.9997, 0.6677, 0.8147], ["Be", 0.5594, 0.5575, 0.7271], ["O", 0.3264, 0.2758, 0.8521], ["Ti", 0.7091, 0.5192, 0.9341], ["N", 0.7326, 0.5027, 0.8443], ["Be", 0.4223, 0.7114, 0.8616], ["Be", 0.2984, 0.4808, 0.7378], ["O", 0.9729, 0.0182, 0.6545], ["Be", 0.2836, 0.4045, 0.673], ["Ti", 0.4376, 0.0809, 0.8309], ["O", 0.9135, 0.3842, 0.7564], ["O", 0.7962, 0.2054, 0.8651], ["Ti", 0.7244, 0.625, 0.8715], ["O", 0.9296, 0.2858, 0.7037], ["O", 0.2482, 0.0352, 0.8274], ["O", 0.6637, 0.6458, 0.9154], ["O", 0.9664, 0.8876, 0.9068], ["O", 0.6627, 0.2944, 0.6543], ["O", 0.7942, 0.4525, 0.7006], ["O", 0.7876, 0.3918, 0.9189], ["Ti", 0.7732, 0.34, 0.8435], ["O", 0.1137, 0.8362, 0.8687], ["O", 0.5122, 0.2584, 0.7075], ["Ti", 0.0818, 0.4124, 0.7688], ["O", 0.4702, 0.7127, 0.8939], ["O", 0.7828, 0.0988, 0.7673], ["O", 0.6305, 0.3333, 0.9626], ["O", 0.329, 0.187, 0.9615], ["O", 0.971, 0.4724, 0.6549], ["O", 0.1007, 0.698, 0.9104], ["Ti", 0.7841, 0.2047, 0.7363], ["Ti", 0.869, 0.8335, 0.9424], ["N", 0.2597, 0.6769, 0.8567], ["O", 0.2236, 0.7287, 0.7101], ["Ti", 0.5549, 0.4559, 0.7757], ["O", 0.1523, 0.183, 0.8019], ["O", 0.3954, 0.6646, 0.9568], ["O", 0.035, 0.9931, 0.96], ["O", 0.0475, 0.423, 0.9172], ["O", 0.5211, 0.4826, 0.9582], ["O", 0.5629, 0.2477, 0.8481], ["O", 0.5293, 0.051, 0.9599], ["O", 0.4925, 0.823, 0.6997], ["O", 0.4028, 0.9246, 0.7523], ["O", 0.6073, 0.6536, 0.7001], ["Ti", 0.8412, 0.3439, 0.6771], ["Be", 0.7222, 0.7282, 0.6754], ["O", 0.859, 0.6198, 0.8967], ["Ti", 0.6954, 0.2223, 0.9418], ["N", 0.7821, 0.2916, 0.8075], ["Ti", 0.1626, 0.1582, 0.765], ["Ti", 0.1217, 0.3104, 0.9225], ["O", 0.1922, 0.8599, 0.6582], ["O", 0.4439, 0.5146, 0.7513], ["Be", 0.1275, 0.9506, 0.8488], ["O", 0.9668, 0.4848, 0.8601], ["O", 0.2731, 0.7396, 0.7957], ["O", 0.4274, 0.4944, 0.6555]]}, "structure_after_r2scan": {"lattice_angstrom": [[9.567, 5.524, 0.0], [-9.567, 5.524, 0.0], [0.0, 0.0, 45.524]], "sites_fractional": [["Ga", 0.9967, 0.4977, 0.6151], ["Ga", 0.1665, 0.8363, 0.6176], ["Ga", 0.995, 0.999, 0.6156], ["Ga", 0.1599, 0.3271, 0.6179], ["Ga", 0.3291, 0.6663, 0.6151], ["Ga", 0.3305, 0.1619, 0.6165], ["Ga", 0.4881, 0.4973, 0.6169], ["Ga", 0.6618, 0.8294, 0.6156], ["Ga", 0.4993, 0.9973, 0.6155], ["Ga", 0.6648, 0.3307, 0.6144], ["Ga", 0.8254, 0.6618, 0.6192], ["Ga", 0.8279, 0.1629, 0.6139], ["N", 0.1621, 0.6676, 0.6027], ["N", 0.332, 0.9982, 0.6015], ["N", 0.1657, 0.1646, 0.6025], ["N", 0.3223, 0.496, 0.6018], ["N", 0.4974, 0.83, 0.6011], ["N", 0.496, 0.3332, 0.6033], ["N", 0.6601, 0.6608, 0.603], ["N", 0.8272, 0.9956, 0.6012], ["N", 0.6639, 0.1647, 0.6004], ["N", 0.8299, 0.5008, 0.6024], ["N", 0.9948, 0.8295, 0.6042], ["N", 0.9974, 0.3302, 0.602], ["Ga", 0.1664, 0.6675, 0.5596], ["Ga", 0.3332, 0.9997, 0.5592], ["Ga", 0.167, 0.167, 0.5596], ["Ga", 0.3315, 0.4992, 0.5594], ["Ga", 0.5001, 0.8333, 0.5589], ["Ga", 0.4991, 0.3335, 0.5598], ["Ga", 0.666, 0.6657, 0.5599], ["Ga", 0.8323, 0.9992, 0.5588], ["Ga", 0.6661, 0.166, 0.5584], ["Ga", 0.8329, 0.5009, 0.5595], ["Ga", 0.9992, 0.8323, 0.5603], ["Ga", 0.0006, 0.3331, 0.5592], ["N", 0.0, 0.5, 0.5452], ["N", 0.1667, 0.8333, 0.5452], ["N", 0.0, 0.0, 0.5452], ["N", 0.1667, 0.3333, 0.5452], ["N", 0.3333, 0.6667, 0.5452], ["N", 0.3333, 0.1667, 0.5452], ["N", 0.5, 0.5, 0.5452], ["N", 0.6667, 0.8333, 0.5452], ["N", 0.5, 0.0, 0.5452], ["N", 0.6667, 0.3333, 0.5452], ["N", 0.8333, 0.6667, 0.5452], ["N", 0.8333, 0.1667, 0.5452], ["Ga", 0.0, 0.5, 0.5022], ["Ga", 0.1667, 0.8333, 0.5022], ["Ga", 0.0, 0.0, 0.5022], ["Ga", 0.1667, 0.3333, 0.5022], ["Ga", 0.3333, 0.6667, 0.5022], ["Ga", 0.3333, 0.1667, 0.5022], ["Ga", 0.5, 0.5, 0.5022], ["Ga", 0.6667, 0.8333, 0.5022], ["Ga", 0.5, 0.0, 0.5022], ["Ga", 0.6667, 0.3333, 0.5022], ["Ga", 0.8333, 0.6667, 0.5022], ["Ga", 0.8333, 0.1667, 0.5022], ["N", 0.1667, 0.6667, 0.4882], ["N", 0.3333, 1.0, 0.4882], ["N", 0.1667, 0.1667, 0.4882], ["N", 0.3333, 0.5, 0.4882], ["N", 0.5, 0.8333, 0.4882], ["N", 0.5, 0.3333, 0.4882], ["N", 0.6667, 0.6667, 0.4882], ["N", 0.8333, 1.0, 0.4882], ["N", 0.6667, 0.1667, 0.4882], ["N", 0.8333, 0.5, 0.4882], ["N", 0.0, 0.8333, 0.4882], ["N", 1.0, 0.3333, 0.4882], ["Ga", 0.1667, 0.6667, 0.4452], ["Ga", 0.3333, 1.0, 0.4452], ["Ga", 0.1667, 0.1667, 0.4452], ["Ga", 0.3333, 0.5, 0.4452], ["Ga", 0.5, 0.8333, 0.4452], ["Ga", 0.5, 0.3333, 0.4452], ["Ga", 0.6667, 0.6667, 0.4452], ["Ga", 0.8333, 1.0, 0.4452], ["Ga", 0.6667, 0.1667, 0.4452], ["Ga", 0.8333, 0.5, 0.4452], ["Ga", 0.0, 0.8333, 0.4452], ["Ga", 1.0, 0.3333, 0.4452], ["N", 0.0, 0.5, 0.4311], ["N", 0.1667, 0.8333, 0.4311], ["N", 0.0, 0.0, 0.4311], ["N", 0.1667, 0.3333, 0.4311], ["N", 0.3333, 0.6667, 0.4311], ["N", 0.3333, 0.1667, 0.4311], ["N", 0.5, 0.5, 0.4311], ["N", 0.6667, 0.8333, 0.4311], ["N", 0.5, 0.0, 0.4311], ["N", 0.6667, 0.3333, 0.4311], ["N", 0.8333, 0.6667, 0.4311], ["N", 0.8333, 0.1667, 0.4311], ["Ga", 0.0, 0.5, 0.3881], ["Ga", 0.1667, 0.8333, 0.3881], ["Ga", 0.0, 0.0, 0.3881], ["Ga", 0.1667, 0.3333, 0.3881], ["Ga", 0.3333, 0.6667, 0.3881], ["Ga", 0.3333, 0.1667, 0.3881], ["Ga", 0.5, 0.5, 0.3881], ["Ga", 0.6667, 0.8333, 0.3881], ["Ga", 0.5, 0.0, 0.3881], ["Ga", 0.6667, 0.3333, 0.3881], ["Ga", 0.8333, 0.6667, 0.3881], ["Ga", 0.8333, 0.1667, 0.3881], ["N", 0.1667, 0.6667, 0.3741], ["N", 0.3333, 1.0, 0.3741], ["N", 0.1667, 0.1667, 0.3741], ["N", 0.3333, 0.5, 0.3741], ["N", 0.5, 0.8333, 0.3741], ["N", 0.5, 0.3333, 0.3741], ["N", 0.6667, 0.6667, 0.3741], ["N", 0.8333, 1.0, 0.3741], ["N", 0.6667, 0.1667, 0.3741], ["N", 0.8333, 0.5, 0.3741], ["N", 0.0, 0.8333, 0.3741], ["N", 1.0, 0.3333, 0.3741], ["H", 0.3333, 1.0, 0.3517], ["H", 0.1667, 0.1667, 0.3517], ["H", 0.3333, 0.5, 0.3517], ["H", 0.5, 0.8333, 0.3517], ["H", 0.6667, 0.6667, 0.3517], ["H", 0.6667, 0.1667, 0.3517], ["H", 0.8333, 0.5, 0.3517], ["H", 0.0, 0.8333, 0.3517], ["H", 1.0, 0.3333, 0.3517], ["Ga", 0.0079, 0.5054, 0.0062], ["Ga", 0.1703, 0.8337, 0.001], ["Ga", 0.0072, 0.0032, 0.0008], ["Ga", 0.17, 0.3299, 0.999], ["Ga", 0.3462, 0.6694, 0.9959], ["Ga", 0.3359, 0.1692, 0.0012], ["Ga", 0.5065, 0.5034, 0.9985], ["Ga", 0.6767, 0.8402, 0.9976], ["Ga", 0.5038, 0.007, 0.9995], ["Ga", 0.6645, 0.3351, 0.0028], ["Ga", 0.8387, 0.67, 0.9996], ["Ga", 0.8358, 0.1735, 0.0006], ["N", 0.1791, 0.6667, 0.0145], ["N", 0.3365, 0.0025, 0.0143], ["N", 0.1695, 0.168, 0.0154], ["N", 0.3364, 0.4994, 0.0121], ["N", 0.5076, 0.8391, 0.0119], ["N", 0.5009, 0.3371, 0.0157], ["N", 0.6705, 0.6712, 0.0135], ["N", 0.8401, 0.0082, 0.0134], ["N", 0.6695, 0.1708, 0.0154], ["N", 0.8376, 0.5019, 0.0141], ["N", 0.0027, 0.8342, 0.015], ["N", 0.0067, 0.3367, 0.0139], ["Ga", 0.1705, 0.6682, 0.0574], ["Ga", 0.3342, 0.0008, 0.0569], ["Ga", 0.1669, 0.1667, 0.0574], ["Ga", 0.3338, 0.5001, 0.0557], ["Ga", 0.5012, 0.834, 0.0556], ["Ga", 0.4991, 0.3341, 0.0576], ["Ga", 0.6665, 0.6673, 0.0563], ["Ga", 0.8339, 0.0004, 0.0565], ["Ga", 0.6664, 0.1664, 0.0575], ["Ga", 0.8328, 0.5007, 0.0577], ["Ga", 0.0001, 0.8335, 0.0572], ["Ga", 0.0012, 0.3323, 0.0574], ["N", 0.0, 0.5, 0.0711], ["N", 0.1667, 0.8333, 0.0711], ["N", 0.0, 0.0, 0.0711], ["N", 0.1667, 0.3333, 0.0711], ["N", 0.3333, 0.6667, 0.0711], ["N", 0.3333, 0.1667, 0.0711], ["N", 0.5, 0.5, 0.0711], ["N", 0.6667, 0.8333, 0.0711], ["N", 0.5, 0.0, 0.0711], ["N", 0.6667, 0.3333, 0.0711], ["N", 0.8333, 0.6667, 0.0711], ["N", 0.8333, 0.1667, 0.0711], ["Ga", 0.0, 0.5, 0.1141], ["Ga", 0.1667, 0.8333, 0.1141], ["Ga", 0.0, 0.0, 0.1141], ["Ga", 0.1667, 0.3333, 0.1141], ["Ga", 0.3333, 0.6667, 0.1141], ["Ga", 0.3333, 0.1667, 0.1141], ["Ga", 0.5, 0.5, 0.1141], ["Ga", 0.6667, 0.8333, 0.1141], ["Ga", 0.5, 0.0, 0.1141], ["Ga", 0.6667, 0.3333, 0.1141], ["Ga", 0.8333, 0.6667, 0.1141], ["Ga", 0.8333, 0.1667, 0.1141], ["N", 0.1667, 0.6667, 0.1282], ["N", 0.3333, 1.0, 0.1282], ["N", 0.1667, 0.1667, 0.1282], ["N", 0.3333, 0.5, 0.1282], ["N", 0.5, 0.8333, 0.1282], ["N", 0.5, 0.3333, 0.1282], ["N", 0.6667, 0.6667, 0.1282], ["N", 0.8333, 1.0, 0.1282], ["N", 0.6667, 0.1667, 0.1282], ["N", 0.8333, 0.5, 0.1282], ["N", 0.0, 0.8333, 0.1282], ["N", 1.0, 0.3333, 0.1282], ["Ga", 0.1667, 0.6667, 0.1712], ["Ga", 0.3333, 1.0, 0.1712], ["Ga", 0.1667, 0.1667, 0.1712], ["Ga", 0.3333, 0.5, 0.1712], ["Ga", 0.5, 0.8333, 0.1712], ["Ga", 0.5, 0.3333, 0.1712], ["Ga", 0.6667, 0.6667, 0.1712], ["Ga", 0.8333, 1.0, 0.1712], ["Ga", 0.6667, 0.1667, 0.1712], ["Ga", 0.8333, 0.5, 0.1712], ["Ga", 0.0, 0.8333, 0.1712], ["Ga", 1.0, 0.3333, 0.1712], ["N", 0.0, 0.5, 0.1852], ["N", 0.1667, 0.8333, 0.1852], ["N", 0.0, 0.0, 0.1852], ["N", 0.1667, 0.3333, 0.1852], ["N", 0.3333, 0.6667, 0.1852], ["N", 0.3333, 0.1667, 0.1852], ["N", 0.5, 0.5, 0.1852], ["N", 0.6667, 0.8333, 0.1852], ["N", 0.5, 0.0, 0.1852], ["N", 0.6667, 0.3333, 0.1852], ["N", 0.8333, 0.6667, 0.1852], ["N", 0.8333, 0.1667, 0.1852], ["Ga", 0.0, 0.5, 0.2282], ["Ga", 0.1667, 0.8333, 0.2282], ["Ga", 0.0, 0.0, 0.2282], ["Ga", 0.1667, 0.3333, 0.2282], ["Ga", 0.3333, 0.6667, 0.2282], ["Ga", 0.3333, 0.1667, 0.2282], ["Ga", 0.5, 0.5, 0.2282], ["Ga", 0.6667, 0.8333, 0.2282], ["Ga", 0.5, 0.0, 0.2282], ["Ga", 0.6667, 0.3333, 0.2282], ["Ga", 0.8333, 0.6667, 0.2282], ["Ga", 0.8333, 0.1667, 0.2282], ["N", 0.1667, 0.6667, 0.2423], ["N", 0.3333, 1.0, 0.2423], ["N", 0.1667, 0.1667, 0.2423], ["N", 0.3333, 0.5, 0.2423], ["N", 0.5, 0.8333, 0.2423], ["N", 0.5, 0.3333, 0.2423], ["N", 0.6667, 0.6667, 0.2423], ["N", 0.8333, 1.0, 0.2423], ["N", 0.6667, 0.1667, 0.2423], ["N", 0.8333, 0.5, 0.2423], ["N", 0.0, 0.8333, 0.2423], ["N", 1.0, 0.3333, 0.2423], ["H", 0.3333, 1.0, 0.2647], ["H", 0.1667, 0.1667, 0.2647], ["H", 0.3333, 0.5, 0.2647], ["H", 0.5, 0.8333, 0.2647], ["H", 0.6667, 0.6667, 0.2647], ["H", 0.6667, 0.1667, 0.2647], ["H", 0.8333, 0.5, 0.2647], ["H", 0.0, 0.8333, 0.2647], ["H", 1.0, 0.3333, 0.2647], ["Be", 0.009, 0.7808, 0.8954], ["Ti", 0.9598, 0.1415, 0.6781], ["O", 0.6164, 0.8416, 0.7744], ["O", 0.3178, 0.1382, 0.7542], ["Ti", 0.8055, 0.9317, 0.7794], ["Ti", 0.4646, 0.6228, 0.9241], ["Ti", 0.8333, 0.6545, 0.8101], ["Be", 0.495, 0.9769, 0.9308], ["O", 0.8126, 0.9715, 0.8185], ["Be", 0.2075, 0.1644, 0.8325], ["Be", 0.8347, 0.6114, 0.691], ["O", 0.9665, 0.1517, 0.9026], ["Ti", 0.7845, 0.086, 0.8896], ["Be", 0.8905, 0.9428, 0.8468], ["Ti", 0.4825, 0.8544, 0.7965], ["O", 0.8359, 0.7772, 0.845], ["O", 0.6412, 0.0721, 0.9146], ["O", 0.8268, 0.1624, 0.6551], ["O", 0.6553, 0.8143, 0.6567], ["O", 0.1534, 0.7856, 0.9642], ["O", 0.1793, 0.3313, 0.7507], ["Ti", 0.459, 0.6552, 0.6819], ["Ti", 0.143, 0.6316, 0.8242], ["Ti", 0.5085, 0.1623, 0.6751], ["Be", 0.2351, 0.0099, 0.6792], ["O", 0.3445, 0.1457, 0.6571], ["O", 0.8401, 0.7897, 0.783], ["O", 0.3211, 0.502, 0.7019], ["Be", 0.2086, 0.7862, 0.9355], ["O", 0.5255, 0.5113, 0.869], ["Ti", 0.3687, 0.3343, 0.8919], ["O", 0.195, 0.1723, 0.9107], ["Ti", 0.6473, 0.9809, 0.6822], ["N", 0.5458, 0.036, 0.8058], ["O", 0.8299, 0.2297, 0.9622], ["N", 0.5136, 0.9963, 0.6565], ["O", 0.5052, 0.3383, 0.9152], ["O", 0.5971, 0.5795, 0.8102], ["Be", 0.0492, 0.0608, 0.8932], ["O", 0.1393, 0.2759, 0.9595], ["Ti", 0.456, 0.1174, 0.7387], ["O", 0.226, 0.5778, 0.7515], ["O", 0.5261, 0.798, 0.8341], ["O", 0.9951, 0.0205, 0.7544], ["O", 0.1159, 0.8219, 0.7521], ["Be", 0.7054, 0.1488, 0.7934], ["Be", 0.6609, 0.3805, 0.7235], ["O", 0.1166, 0.4706, 0.8069], ["O", 0.3648, 0.0101, 0.7002], ["Ti", 0.0202, 0.8866, 0.7294], ["O", 0.3496, 0.8766, 0.9198], ["Be", 0.4701, 0.3218, 0.9495], ["N", 0.8341, 0.6648, 0.9582], ["Ti", 0.9622, 0.5159, 0.8997], ["O", 0.1491, 0.3085, 0.6592], ["Be", 0.6808, 0.8969, 0.8394], ["O", 0.7573, 0.5083, 0.7837], ["O", 0.4637, 0.3265, 0.7966], ["Ti", 0.2694, 0.8233, 0.8808], ["O", 0.126, 0.0047, 0.7016], ["O", 0.3384, 0.6919, 0.6555], ["O", 0.6592, 0.1353, 0.7023], ["O", 0.7583, 0.9335, 0.8695], ["O", 0.736, 0.8661, 0.9585], ["Ti", 0.328, 0.8346, 0.6796], ["O", 0.4166, 0.9777, 0.8636], ["O", 0.6403, 0.4953, 0.7369], ["O", 0.795, 0.656, 0.6598], ["N", 0.6535, 0.2548, 0.7515], ["Be", 0.1801, 0.1447, 0.9475], ["O", 0.0543, 0.0421, 0.8562], ["N", 0.3104, 0.4476, 0.9102], ["O", 0.8885, 0.7394, 0.7111], ["Be", 0.783, 0.3823, 0.7773], ["Ti", 0.2457, 0.7716, 0.7503], ["O", 0.8188, 0.0127, 0.7008], ["Ti", 0.5264, 0.411, 0.8348], ["O", 0.0069, 0.6765, 0.8151], ["Be", 0.5679, 0.5703, 0.7267], ["O", 0.3271, 0.285, 0.8518], ["Ti", 0.7054, 0.5261, 0.9336], ["N", 0.7346, 0.5096, 0.8444], ["Be", 0.4282, 0.7243, 0.8612], ["Be", 0.3065, 0.493, 0.738], ["O", 0.9768, 0.0243, 0.6544], ["Be", 0.2889, 0.411, 0.6731], ["Ti", 0.44, 0.0826, 0.8322], ["O", 0.921, 0.3956, 0.757], ["O", 0.7816, 0.2001, 0.8646], ["Ti", 0.7262, 0.6329, 0.8707], ["O", 0.9333, 0.2909, 0.7041], ["O", 0.2534, 0.0426, 0.8277], ["O", 0.6621, 0.6516, 0.9149], ["O", 0.9707, 0.8984, 0.9066], ["O", 0.6672, 0.3, 0.6544], ["O", 0.7974, 0.458, 0.7008], ["O", 0.7844, 0.3954, 0.9187], ["Ti", 0.7727, 0.3456, 0.8436], ["O", 0.118, 0.8445, 0.8688], ["O", 0.5166, 0.2644, 0.7079], ["Ti", 0.0906, 0.4231, 0.769], ["O", 0.4729, 0.7278, 0.8939], ["O", 0.7911, 0.1118, 0.7681], ["O", 0.6295, 0.3352, 0.9624], ["O", 0.3303, 0.1939, 0.9614], ["O", 0.9748, 0.4772, 0.6549], ["O", 0.1009, 0.7052, 0.9101], ["Ti", 0.7917, 0.2175, 0.7372], ["Ti", 0.8719, 0.842, 0.9421], ["N", 0.2639, 0.6872, 0.8569], ["O", 0.228, 0.7361, 0.7101], ["Ti", 0.5643, 0.4825, 0.7759], ["O", 0.1509, 0.1871, 0.8026], ["O", 0.3979, 0.6696, 0.957], ["O", 0.0343, 0.998, 0.9604], ["O", 0.0473, 0.4329, 0.9201], ["O", 0.5219, 0.4866, 0.9583], ["O", 0.5599, 0.2566, 0.8463], ["O", 0.5301, 0.0551, 0.9605], ["O", 0.4969, 0.8281, 0.6997], ["O", 0.4141, 0.9327, 0.7522], ["O", 0.6155, 0.664, 0.6996], ["Ti", 0.8455, 0.3507, 0.6774], ["Be", 0.7229, 0.7341, 0.6739], ["O", 0.8602, 0.6287, 0.8967], ["Ti", 0.6958, 0.2266, 0.9416], ["N", 0.7873, 0.3032, 0.8077], ["Ti", 0.1719, 0.1687, 0.7659], ["Ti", 0.1216, 0.3219, 0.9214], ["O", 0.1979, 0.8653, 0.658], ["O", 0.4557, 0.5385, 0.751], ["Be", 0.1314, 0.9576, 0.8488], ["O", 0.9622, 0.4829, 0.8618], ["O", 0.2816, 0.7526, 0.7958], ["O", 0.4327, 0.4993, 0.6556]]}, "definitions": "The barrier for holes is the channel's valence edge less the insulator's, and that for electrons is the insulator's conduction edge less the channel's. By our own rule, the glass's valence edge passes over one filled level for every 20 anions, which in oxides usually puts it 0.2 to 0.7 eV under the highest, and with nitrogen can put it further. Its conduction edge passes over up to as many empty levels that are spread over fewer than ten atoms.", "run_times": ["r²SCAN and HSE06 on the channel's crystal (4 atoms): 11 s on 16 vCPUs (Intel Xeon).", "melt, quench and vibrations of the glass with PET-MAD, 6 runs (114 atoms): 1,135 to 1,305 s each on 4 vCPUs (Intel Xeon).", "r²SCAN relaxation of the glass in the DFT code, 6 runs (114 atoms): 187 to 464 s each on 16 vCPUs (AMD EPYC).", "levels of the glass in the DFT code, once with HSE06 and twice with dielectric-dependent PBE0, 6 runs (114 atoms): 283 to 493 s each on 16 vCPUs (AMD EPYC, Intel Xeon).", "melt and quench of the insulator on the channel with PET-MAD, 10 runs (303 atoms): 964 to 3,722 s each on 16 vCPUs (AMD EPYC, Intel Xeon).", "r²SCAN relaxation of the stack in the DFT code, 10 runs (393 atoms): 334 to 691 s each on 16 vCPUs (AMD EPYC, Intel Xeon)."]}